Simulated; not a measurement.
{"formula": "BaMnSn2Br8", "space_group": "P-1", "property": "band gap", "method": {"name": "HSE06, without phonons or spin–orbit coupling, but for the values that name the coupling", "program": "dft", "known_error": "We have no test on such magnets, and in our tests on 44 magnetic insulators of 3d metals HSE06 missed the measured gap by 0.7 eV on average."}, "notes": ["Whether the gap is direct is judged in the zone of the magnetic cell, which is twice as large as the crystal's primitive cell and folds its bands.", "Excitations within a partly filled d shell can absorb light far below this gap.", "That is with the moments along c, and is only an estimate, since a magnet's band edges may be other states in the two methods.", "The remaining notes are on the crystal's structure and ground state.", "r²SCAN+U+rVV10 can choose the wrong magnetic order, or give one to a crystal that really has none."], "caution": "The crystal's structure or ground state is in some doubt; see the notes after the results.", "structure": {"cell": {"a": 6.291, "b": 7.438, "c": 8.304, "alpha": 89.19, "beta": 104.77, "gamma": 94.8}, "sites": [["Ba", "1a", 0, 0, 0], ["Mn", "1b", 0, 0, 0.5], ["Sn", "2i", 0.5094, 0.5931, 0.2762], ["Br", "2i", 0.2203, 0.2274, 0.3399], ["Br", "2i", 0.3596, 0.042, 0.771], ["Br", "2i", 0.1378, 0.7223, 0.3615], ["Br", "2i", 0.251, 0.6098, -0.0358]], "relaxed_in": "r²SCAN+U+rVV10 (U = 1.7 eV on Mn)", "starting_structure": "a calculated one from the Alexandria database"}, "values": {"band_gap_eV": 3.67, "gap_type": "indirect", "least_direct_gap_eV": 3.73, "band_gap_with_spin_orbit_eV": 3.6, "sizes_of_the_largest_moments_within_atomic_spheres_μB": {"Mn": 4.54}}, "ground_state": {"method": "r²SCAN+U+rVV10", "program": "dft", "energy_above_hull_meV_per_atom": 59, "band_gap_eV": 3.15, "band_gap_with_spin_orbit_eV": 3.09, "magnetic_order": "antiferromagnetic"}, "notes_on_the_results": {"notes": ["The gap with spin–orbit coupling is HSE06's, less the 0.07 eV that the coupling takes from the gap in r²SCAN+U+rVV10 on this structure.", "The remaining notes are on the crystal's structure and ground state.", "The crystal's relaxation moved far from the starting structure."]}, "run_times": {"this_property": ["HSE06 single point with band energies (24 atoms, 8 k-points, bands at 5 k-points, spin-polarised): 76 s on 32 vCPUs (Intel Xeon)."]}}